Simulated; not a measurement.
{"formula": "Li3NdPm2Te6", "space_group": "C2/m", "property": "refractive index and optical absorption", "method": {"name": "r²SCAN+rVV10 by independent particles, moved to HSE06's gap, without excitons, local fields, phonons or spin–orbit coupling", "program": "our DFT code", "known_error": "We have no test with 4f electrons held in the core, and in our tests on 54 other crystals with direct gaps over 1.2 eV, it missed the refractive index measured below the gap by 3% on average."}, "notes": ["If p, d or f levels of Te form a band edge, spin–orbit coupling mixes them, which can brighten a weak or forbidden transition, though not one that parity forbids. The 4f electrons of Nd and Pm are held in the core, so every transition from or to them is missing, and the real crystal can absorb light below these onsets.", "The onsets share the error of HSE06's gap. In our tests on six semiconductors with 4f electrons in the core, HSE06's gap was narrower than the measured one, mostly an edge of absorption, by 0.35 eV on average and by up to 0.6.", "Coordinates of k are in the reciprocal axes of the conventional cell.", "The remaining notes are on the crystal's structure and ground state.", "Nd and Pm are calculated as trivalent, with their 4f electrons held in the core, so those moments and levels are left out. Their PAW files are pslibrary's, regenerated with an added f projector that was set by agreement with VASP.", "Without spin–orbit coupling, a narrow gap in r²SCAN+rVV10 of a compound of Sb, Te, Hg or Tl can be too wide as well as too narrow.", "With spin–orbit coupling a gap in r²SCAN+rVV10 is usually too narrow, so it needn't be nearer the real one than the gap without.", "The ground state's values with spin–orbit coupling are our DFT code's without it, plus the changes that VASP finds in r²SCAN, since our DFT code can't add it with our PAW files that hold 4f electrons in the core."], "caution": "Some of these results are doubtful; see the notes after them.", "structure": {"cell": {"a": 7.658, "b": 13.263, "c": 7.501, "beta": 109.84}, "sites": [["Li", "2a", 0, 0, 0], ["Li", "4g", 0, 0.3334, 0], ["Nd", "2d", 0, 0.5, 0.5], ["Pm", "4h", 0, 0.1667, 0.5], ["Te", "4i", 0.2519, 0, 0.7613], ["Te", "8j", 0.2457, 0.1675, 0.239]], "relaxed_in": "r²SCAN+rVV10", "starting_structure": "a calculated one from the Alexandria database"}, "values": {"refractive_index_at_long_wavelengths": 2.8, "electronic_permittivity": 7.86, "refractive_index_at_589_nm": 3.28, "refractive_index_at_589_nm_by_polarisation": {"perpendicular to the ab plane": 3.13, "along b": 3.36, "along a": 3.36}, "birefringence_at_long_wavelengths": 0.118, "birefringence_at_589_nm": 0.23, "abbe_number": null, "onset_of_direct_absorption_at_1_per_μm_eV": 2.56, "onset_above_band_gap_eV": 1.23, "onset_of_direct_absorption_at_10_per_μm_eV": 2.62, "direct_absorption_at_589_nm_per_μm": 0, "efficiency_of_an_ideal_solar_cell_0.5_μm_thick_by_direct_absorption_percent": 5.0}, "ground_state": {"method": "r²SCAN+rVV10", "program": "our DFT code", "energy_above_hull_meV_per_atom": 0, "magnetic_order_without_4f_moments": "none"}, "notes_on_the_results": {"notes": ["Every transition is moved up by 0.36 eV, which makes the least direct gap 2.03 eV, as in HSE06. The band gap in HSE06 is 1.33 eV, and without phonons nothing is absorbed between the two.", "The transition across r²SCAN+rVV10's least direct gap, at a point near k = (0.46, 0.52, −0.5), is forbidden or nearly so: its Kane energy 2|p|²/m is under 0.01 eV. The first transition at that point whose mean Kane energy is 1 eV or more lies 0.57 eV higher.", "Direct absorption that is under 1 per μm, but can still matter in a thick piece, begins at the least direct gap of 2.03 eV.", "The polarisations' onsets lie close together: their spread, from where one reaches 1 per μm to where all do, is 0.02 eV.", "Up to 9 eV, the mean ε₂, smoothed by 0.1 eV, has peaks of 16 at 3.0 eV and 12 at 5.0 eV.", "The mean index rises by 0.9528 from 656 to 486 nm, for an Abbe number of 2.4, which doesn't count, since the crystal absorbs at or near those wavelengths.", "Sunlight (AM1.5G) offers 35.3 mA/cm² above the band gap of 1.33 eV, of which a film 500 nm thick on a mirror, with no reflection at its front, absorbs 5.6 by direct transitions. With only the radiative loss of a perfect absorber with that gap, a film's efficiency would be 5.0%. With so indirect a gap a real film also absorbs with a phonon's help, as silicon does, and could be far more efficient.", "Spin–orbit coupling, which is left out, narrows the least direct gap by an estimated 0.06 eV, and may move the onsets by as much.", "The remaining notes are on the crystal's structure and ground state.", "The ground state's band edges weren't searched for again with spin–orbit coupling, so its gap with that may be too wide."]}, "run_times": {"this_property": ["Our DFT code, HSE06 single point with band energies (12 atoms, 36 k-points, bands at 3 k-points): 3.5 min on 16 vCPUs (Intel Xeon).", "Our DFT code, r²SCAN+rVV10 single point with independent-particle optics (12 atoms, 60 k-points, 148 bands, k·p interpolation between the k-points): 2.9 min on 4 vCPUs (Intel Xeon).", "Our DFT code, r²SCAN+rVV10 single point with independent-particle optics (12 atoms, 60 k-points, 1 k-point for the optics, 38 empty bands): 54 s on 4 vCPUs (Intel Xeon).", "Together these used 72 vCPU-minutes."]}}